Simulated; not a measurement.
{"formula": "Ca3AlSb3", "space_group": "Pnma", "property": "electronic permittivity and Born charges", "method": {"name": "HSE06 perturbation theory, with the ions held, on the structure from r²SCAN+rVV10", "program": "dft", "known_error": "In our tests of HSE06 on 19 crystals without moments, the electronic permittivity was typically 2% from the measured one, and at worst 35% too low."}, "notes": ["The structure's stability wasn't tested in HSE06.", "The values leave out spin–orbit coupling.", "The remaining notes are on the crystal's structure and ground state.", "Without spin–orbit coupling, a narrow gap in r²SCAN+rVV10 of a compound of Sb, Te, Hg or Tl can be too wide as well as too narrow.", "With spin–orbit coupling a gap in r²SCAN+rVV10 is usually too narrow, so it needn't be nearer the real one than the gap without."], "caution": "Some of these results are doubtful; see the notes after them.", "values": {"electronic_permittivity": null, "refractive_index": null, "principal_refractive_indices": null, "birefringence": null, "reflectance_below_the_gap": null, "electronic_polarisability_Å3_per_formula_unit": null, "electronic_permittivity_tensor": null, "born_charges_e": null}, "structure": {"cell": {"a": 12.851, "b": 4.486, "c": 14.225}, "sites": [["Ca", "4c", 0.0597, 0.25, 0.111], ["Ca", "4c", 0.2723, 0.25, 0.2797], ["Ca", "4c", 0.3492, 0.25, 0.9956], ["Al", "4c", 0.0667, 0.25, 0.7029], ["Sb", "4c", 0.0402, 0.25, 0.3509], ["Sb", "4c", 0.1128, 0.25, 0.8898], ["Sb", "4c", 0.2556, 0.25, 0.6194]], "relaxed_in": "r²SCAN+rVV10", "starting_structure": "a calculated one from the Materials Project"}, "ground_state": {"method": "r²SCAN+rVV10", "program": "dft", "energy_above_hull_meV_per_atom": 0, "magnetic_order": "none"}, "notes_on_the_results": {"notes": ["The numbers that follow are only as calculated, and are too unsure to count as results. The response to a field didn't converge with the k-points of our usual mesh, and no finer one was run.", "Electronic permittivity ε∞, with the ions held: 9.17 along a, 9.65 along b and 9.62 along c, with a mean of 9.48. Well below the gap and above the vibrations, the mean gives a refractive index of 3.079, and the birefringence is 0.079.", "Born charges in e, as means over directions, with their range over an element's sites: Ca +2.03 to +2.45, Al +2.03, Sb −3.05 to −2.95.", "Where the gap without exact exchange is narrow or closed, as it is here, HSE06's electronic permittivity can be far off.", "The remaining notes are on the crystal's structure and ground state.", "The ground state's band edges weren't searched for again with spin–orbit coupling, so its gap with that may be too wide."]}, "run_times": {"this_property": ["HSE06 single point (28 atoms, 12 k-points): 1.8 min on 16 vCPUs (Intel Xeon).", "HSE06 DFPT permittivity and Born charges with their ground state (28 atoms, 12 k-points): 79 min on 32 vCPUs (Intel Xeon).", "Together these used 43 vCPU-hours."]}}